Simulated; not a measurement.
{"formula": "C5H12ClNO2", "space_group": "P2_1", "property": "phonon spectrum", "method": {"name": "harmonic phonons by finite displacements in r²SCAN+rVV10", "program": "The DFT code for the forces and phonopy 4.13 for the interpolation, with our own scripts for the force constants and sums", "known_error": "In our tests of r²SCAN on insulators without moments, the highest optical frequency at Γ, without any longitudinal shift, was typically 1.3% from the measured one (91 crystals) and the entropy at 298 K 1.2% (62), with nine in ten within about 6 and 4%, but one soft polar mode was 30% too low."}, "notes": ["The force constants are from frozen waves at 8 distinct wavevectors, on a superlattice that is at least 10 Å across.", "The LO–TO splitting is from Born charges and ε∞ found by perturbation theory with r²SCAN.", "The optical frequencies at Γ are without the shift of the longitudinal modes.", "The sums over the modes are given whether or not the crystal survives to each temperature, and leave out anharmonicity and thermal expansion.", "The low modes, which move whole molecules or free atoms against one another, weren't tested against measurement.", "An instability between the calculated wavevectors could be missed, as could a weak one to a uniform strain.", "The Debye temperature is that of a Debye spectrum with the same mean frequency, and can lie far from the usual one, which rests on the sound waves.", "Wavevectors q are in the reciprocal axes of the conventional cell.", "The remaining notes are on the crystal's structure and ground state.", "In a crystal of molecules, the gap in r²SCAN+rVV10 was typically 35 to 45% narrower than by G₀W₀ in our tests."], "caution": "Some of these results are doubtful; see the notes after them.", "values": {"has_imaginary_modes": null, "highest_frequency_cm-1": 3276, "optical_frequencies_at_gamma_cm-1": [43, 59, 64, 67, 77, 85, 98, 103, 106, 110, 124, 126, 132, 137, 140, 149, 163, 181, 185, 220, 227, 255, 258, 272, 274, 280, 289, 320, 324, 362, 368, 413, 413, 427, 432, 470, 473, 538, 538, 637, 641, 741, 745, 807, 810, 869, 875, 884, 892, 932, 938, 954, 955, 981, 984, 1041, 1043, 1072, 1072, 1116, 1117, 1133, 1135, 1188, 1189, 1210, 1213, 1241, 1245, 1283, 1283, 1347, 1350, 1368, 1369, 1380, 1383, 1394, 1394, 1408, 1424, 1455, 1466, 1468, 1469, 1482, 1484, 1488, 1493, 1496, 1496, 1501, 1512, 1604, 1608, 1654, 1658, 1733, 1739, 3008, 3013, 3016, 3016, 3022, 3023, 3027, 3028, 3087, 3089, 3089, 3091, 3103, 3104, 3107, 3109, 3123, 3124, 3159, 3160, 3183, 3185, 3233, 3264], "highest_longitudinal_frequency_at_gamma_cm-1": 3276, "frequencies_at_zone_boundary_cm-1": {"q = (0, 0, 1/2)": [26, 34, 39, 41, 48, 58, 64, 81, 89, 95, 100, 107, 113, 116, 128, 129, 136, 137, 152, 178, 180, 189, 219, 226, 254, 258, 274, 278, 281, 286, 320, 326, 365, 366, 413, 413, 427, 432, 469, 474, 538, 540, 637, 641, 741, 745, 808, 810, 874, 875, 888, 890, 932, 938, 954, 955, 981, 985, 1042, 1043, 1072, 1074, 1117, 1118, 1132, 1137, 1188, 1191, 1211, 1212, 1243, 1243, 1282, 1285, 1348, 1350, 1366, 1371, 1381, 1382, 1393, 1395, 1408, 1424, 1459, 1462, 1468, 1469, 1481, 1484, 1487, 1494, 1497, 1499, 1504, 1509, 1604, 1608, 1654, 1658, 1733, 1742, 3008, 3014, 3016, 3016, 3022, 3023, 3028, 3028, 3087, 3089, 3089, 3091, 3103, 3104, 3107, 3110, 3123, 3124, 3159, 3160, 3183, 3185, 3233, 3276], "q = (0, 1/2, 1/2)": [28, 28, 50, 50, 68, 68, 76, 76, 89, 89, 107, 107, 118, 118, 131, 131, 138, 138, 151, 151, 190, 190, 224, 224, 255, 255, 275, 275, 284, 284, 326, 326, 365, 365, 413, 413, 431, 431, 471, 471, 542, 542, 637, 637, 744, 744, 810, 810, 876, 876, 886, 886, 936, 936, 954, 954, 982, 982, 1043, 1043, 1072, 1072, 1116, 1116, 1134, 1134, 1189, 1189, 1212, 1212, 1254, 1254, 1284, 1284, 1349, 1349, 1368, 1368, 1380, 1380, 1394, 1394, 1416, 1416, 1462, 1462, 1471, 1471, 1479, 1479, 1490, 1490, 1501, 1501, 1508, 1508, 1608, 1608, 1656, 1656, 1737, 1737, 3016, 3016, 3022, 3022, 3027, 3027, 3035, 3035, 3089, 3089, 3089, 3089, 3103, 3103, 3108, 3108, 3124, 3124, 3160, 3160, 3185, 3185, 3251, 3251], "q = (1/2, 0, 0)": [41, 42, 56, 58, 66, 71, 82, 83, 91, 98, 112, 112, 116, 117, 130, 135, 138, 150, 154, 162, 180, 190, 229, 232, 250, 250, 271, 275, 285, 287, 326, 331, 362, 366, 415, 416, 430, 430, 470, 473, 540, 540, 634, 638, 742, 743, 808, 810, 866, 873, 882, 887, 934, 943, 953, 956, 978, 986, 1041, 1043, 1072, 1073, 1114, 1117, 1137, 1140, 1187, 1191, 1208, 1213, 1238, 1241, 1285, 1286, 1348, 1351, 1368, 1370, 1382, 1384, 1393, 1393, 1415, 1421, 1456, 1460, 1464, 1472, 1475, 1483, 1486, 1491, 1492, 1504, 1504, 1511, 1602, 1605, 1658, 1658, 1738, 1747, 3016, 3016, 3017, 3022, 3022, 3027, 3028, 3029, 3087, 3090, 3091, 3091, 3103, 3104, 3108, 3109, 3124, 3124, 3147, 3153, 3206, 3208, 3252, 3255], "q = (0, 1/2, 0)": [42, 42, 49, 49, 70, 70, 75, 75, 91, 91, 104, 104, 115, 115, 129, 129, 140, 140, 148, 148, 191, 191, 224, 224, 257, 257, 274, 274, 284, 284, 327, 327, 365, 365, 413, 413, 431, 431, 471, 471, 542, 542, 637, 637, 744, 744, 810, 810, 875, 875, 887, 887, 936, 936, 954, 954, 982, 982, 1043, 1043, 1072, 1072, 1116, 1116, 1134, 1134, 1189, 1189, 1212, 1212, 1255, 1255, 1284, 1284, 1349, 1349, 1368, 1368, 1381, 1381, 1394, 1394, 1416, 1416, 1462, 1462, 1471, 1471, 1478, 1478, 1493, 1493, 1497, 1497, 1510, 1510, 1608, 1608, 1656, 1656, 1737, 1737, 3016, 3016, 3022, 3022, 3027, 3027, 3037, 3037, 3089, 3089, 3089, 3089, 3103, 3103, 3108, 3108, 3124, 3124, 3160, 3160, 3185, 3185, 3250, 3250], "q = (1/2, 1/2, 0)": [45, 45, 50, 50, 70, 70, 82, 82, 90, 90, 102, 102, 112, 112, 133, 133, 142, 142, 162, 162, 189, 189, 232, 232, 255, 255, 268, 268, 286, 286, 321, 321, 365, 365, 415, 415, 432, 432, 471, 471, 542, 542, 634, 634, 742, 742, 810, 810, 868, 868, 887, 887, 939, 939, 954, 954, 981, 981, 1042, 1042, 1073, 1073, 1116, 1116, 1138, 1138, 1190, 1190, 1211, 1211, 1244, 1244, 1284, 1284, 1350, 1350, 1368, 1368, 1379, 1379, 1393, 1393, 1419, 1419, 1460, 1460, 1464, 1464, 1481, 1481, 1491, 1491, 1501, 1501, 1506, 1506, 1607, 1607, 1658, 1658, 1739, 1739, 3015, 3015, 3017, 3017, 3022, 3022, 3028, 3028, 3089, 3089, 3090, 3090, 3103, 3103, 3108, 3108, 3124, 3124, 3151, 3151, 3206, 3206, 3253, 3253], "q = (1/2, 0, 1/2)": [46, 47, 51, 52, 58, 72, 82, 85, 90, 98, 101, 115, 118, 122, 132, 133, 141, 145, 160, 166, 182, 188, 228, 233, 250, 251, 265, 282, 284, 286, 325, 332, 361, 366, 415, 416, 429, 430, 471, 472, 539, 541, 635, 637, 742, 742, 808, 810, 870, 871, 882, 886, 934, 943, 954, 954, 978, 986, 1042, 1042, 1072, 1072, 1113, 1118, 1138, 1139, 1188, 1191, 1208, 1213, 1239, 1240, 1285, 1286, 1349, 1350, 1369, 1370, 1382, 1383, 1393, 1393, 1415, 1421, 1455, 1462, 1463, 1472, 1475, 1483, 1489, 1491, 1494, 1500, 1505, 1511, 1603, 1605, 1658, 1658, 1738, 1747, 3016, 3017, 3017, 3022, 3022, 3026, 3028, 3030, 3087, 3090, 3091, 3091, 3103, 3104, 3108, 3109, 3124, 3124, 3147, 3152, 3206, 3207, 3253, 3255], "q = (1/2, 1/2, 1/2)": [50, 50, 55, 55, 69, 69, 80, 80, 88, 88, 99, 99, 118, 118, 131, 131, 141, 141, 161, 161, 190, 190, 232, 232, 255, 255, 269, 269, 286, 286, 321, 321, 364, 364, 415, 415, 433, 433, 471, 471, 542, 542, 634, 634, 742, 742, 810, 810, 869, 869, 886, 886, 939, 939, 954, 954, 981, 981, 1042, 1042, 1072, 1072, 1116, 1116, 1138, 1138, 1190, 1190, 1211, 1211, 1244, 1244, 1284, 1284, 1350, 1350, 1368, 1368, 1379, 1379, 1393, 1393, 1419, 1419, 1460, 1460, 1464, 1464, 1481, 1481, 1491, 1491, 1501, 1501, 1506, 1506, 1607, 1607, 1658, 1658, 1740, 1740, 3016, 3016, 3017, 3017, 3022, 3022, 3028, 3028, 3089, 3089, 3090, 3090, 3103, 3103, 3108, 3108, 3124, 3124, 3151, 3151, 3206, 3206, 3253, 3253]}, "dispersion_cm-1": {"(ζ, 0, 0)": {"ζ = 0": [0, 0, 0, 42, 59, 64, 67, 77, 85, 98, 103, 109, 110, 124, 127, 132, 139, "…", 3164, 3185, 3204, 3233, 3265], "ζ = 1/4*": [24, 36, 53, 55, 61, 73, 78, 84, 88, 94, 101, 108, 112, 119, 125, "…", 3158, 3194, 3211, 3239, 3262], "ζ = 1/2": [41, 42, 56, 58, 66, 71, 82, 83, 91, 97, 112, 112, 116, 117, 130, "…", 3153, 3206, 3208, 3252, 3255]}, "(0, ζ, 0)": {"ζ = 0": [0, 0, 0, 43, 59, 65, 67, 77, 85, 98, 103, 106, 112, 124, 127, 132, 137, "…", 3162, 3183, 3188, 3238, 3264], "ζ = 1/4*": [26, 30, 42, 52, 59, 61, 73, 84, 86, 97, 99, 103, 108, 122, 127, "…", 3162, 3183, 3187, 3241, 3260], "ζ = 1/2": [42, 42, 49, 49, 70, 70, 75, 75, 91, 91, 104, 104, 115, 115, 129, 129, 140, 140, 148, 148, 191, 191, 224, 224, 257, 257, 274, 274, 284, 284, "…", 3108, 3108, 3124, 3124, 3160, 3160, 3185, 3185, 3250, 3250]}, "(0, 0, ζ)": {"ζ = 0": [0, 0, 0, 42, 60, 64, 67, 77, 85, 98, 103, 106, 110, 125, 127, 132, 137, "…", 3160, 3183, 3185, 3233, 3276], "ζ = 1/4*": [15, 22, 26, 44, 54, 59, 68, 79, 87, 97, 101, 108, 109, 122, 127, "…", 3160, 3183, 3185, 3233, 3276], "ζ = 1/2": [26, 34, 39, 41, 48, 58, 64, 81, 89, 95, 100, 107, 113, 116, 128, "…", 3160, 3183, 3185, 3233, 3276]}}, "density_of_states": {"bin_width_cm-1": 200, "percent_of_modes": [17, 10, 6, 3, 10, 8, 11, 11, 5, 0, 0, 0, 0, 0, 0, 17, 2]}, "mean_frequency_cm-1": 1252, "mean_frequency_by_element_cm-1": {"C": 844, "H": 1687, "O": 488, "N": 729, "Cl": 126}, "debye_temperature_of_the_mean_frequency_K": 2402, "widest_gap_cm-1": 1259, "branch_groups": [{"branches": 22, "range_cm-1": [0, 195], "kinetic_energy_percent": {"C": 31, "Cl": 25, "O": 25, "H": 12}}, {"branches": 2, "range_cm-1": [219, 234], "kinetic_energy_percent": {"C": 29, "H": 27, "O": 25, "Cl": 16}}, {"branches": 6, "range_cm-1": [250, 295], "kinetic_energy_percent": {"H": 66, "C": 18}}, {"branches": 2, "range_cm-1": [320, 336], "kinetic_energy_percent": {"O": 35, "N": 33, "H": 21, "C": 10}}, {"branches": 2, "range_cm-1": [361, 369], "kinetic_energy_percent": {"C": 49, "H": 36}}, {"branches": 2, "range_cm-1": [413, 416], "kinetic_energy_percent": {"H": 96}}, {"branches": 2, "range_cm-1": [427, 433], "kinetic_energy_percent": {"C": 42, "H": 28, "O": 20}}, {"branches": 2, "range_cm-1": [469, 474], "kinetic_energy_percent": {"C": 57, "H": 32, "O": 11}}, {"branches": 2, "range_cm-1": [538, 542], "kinetic_energy_percent": {"N": 28, "O": 27, "C": 25, "H": 19}}, {"branches": 2, "range_cm-1": [634, 642], "kinetic_energy_percent": {"C": 42, "O": 33, "H": 18}}, {"branches": 2, "range_cm-1": [741, 746], "kinetic_energy_percent": {"C": 50, "O": 27, "H": 22}}, {"branches": 2, "range_cm-1": [807, 810], "kinetic_energy_percent": {"C": 66, "H": 29}}, {"branches": 4, "range_cm-1": [866, 895], "kinetic_energy_percent": {"H": 61, "C": 25, "O": 13}}, {"branches": 2, "range_cm-1": [932, 943], "kinetic_energy_percent": {"H": 85, "C": 15}}, {"branches": 2, "range_cm-1": [953, 956], "kinetic_energy_percent": {"C": 50, "H": 43}}, {"branches": 2, "range_cm-1": [978, 986], "kinetic_energy_percent": {"H": 66, "C": 33}}, {"branches": 2, "range_cm-1": [1041, 1044], "kinetic_energy_percent": {"C": 45, "H": 33, "N": 20}}, {"branches": 2, "range_cm-1": [1072, 1074], "kinetic_energy_percent": {"H": 64, "C": 32}}, {"branches": 2, "range_cm-1": [1113, 1119], "kinetic_energy_percent": {"H": 56, "C": 36}}, {"branches": 2, "range_cm-1": [1132, 1140], "kinetic_energy_percent": {"H": 67, "C": 24}}, {"branches": 2, "range_cm-1": [1187, 1191], "kinetic_energy_percent": {"H": 47, "C": 46}}, {"branches": 2, "range_cm-1": [1208, 1213], "kinetic_energy_percent": {"H": 57, "C": 41}}, {"branches": 2, "range_cm-1": [1238, 1260], "kinetic_energy_percent": {"H": 36, "O": 33, "C": 30}}, {"branches": 2, "range_cm-1": [1282, 1286], "kinetic_energy_percent": {"H": 56, "C": 41}}, {"branches": 2, "range_cm-1": [1347, 1351], "kinetic_energy_percent": {"H": 77, "C": 22}}, {"branches": 2, "range_cm-1": [1366, 1371], "kinetic_energy_percent": {"H": 76, "C": 23}}, {"branches": 2, "range_cm-1": [1379, 1384], "kinetic_energy_percent": {"H": 74, "C": 19}}, {"branches": 2, "range_cm-1": [1393, 1395], "kinetic_energy_percent": {"H": 80, "C": 19}}, {"branches": 2, "range_cm-1": [1408, 1424], "kinetic_energy_percent": {"H": 80, "C": 19}}, {"branches": 12, "range_cm-1": [1455, 1516], "kinetic_energy_percent": {"H": 85, "C": 11}}, {"branches": 2, "range_cm-1": [1602, 1610], "kinetic_energy_percent": {"H": 95}}, {"branches": 2, "range_cm-1": [1654, 1658], "kinetic_energy_percent": {"H": 95}}, {"branches": 2, "range_cm-1": [1733, 1749], "kinetic_energy_percent": {"C": 62, "O": 30}}, {"branches": 8, "range_cm-1": [3008, 3049], "kinetic_energy_percent": {"H": 95}}, {"branches": 4, "range_cm-1": [3087, 3091], "kinetic_energy_percent": {"H": 92}}, {"branches": 4, "range_cm-1": [3103, 3110], "kinetic_energy_percent": {"H": 91}}, {"branches": 2, "range_cm-1": [3123, 3124], "kinetic_energy_percent": {"H": 91}}, {"branches": 2, "range_cm-1": [3147, 3164], "kinetic_energy_percent": {"H": 95}}, {"branches": 2, "range_cm-1": [3183, 3211], "kinetic_energy_percent": {"H": 92}}, {"branches": 2, "range_cm-1": [3233, 3276], "kinetic_energy_percent": {"H": 92}}], "zero_point_energy_meV_per_atom": 232.9, "vibrational_free_energy_meV_per_atom": {"50 K": 233, "100 K": 231, "200 K": 225, "298 K": 216, "600 K": 170, "1000 K": 74}, "vibrational_entropy_J_per_K_mol_atoms": {"50 K": 1.4, "100 K": 3.7, "200 K": 7.5, "298 K": 10.7, "600 K": 18.7, "1000 K": 27.1}, "isochoric_heat_capacity_J_per_K_mol_atoms": {"50 K": 2.3, "100 K": 4.3, "200 K": 6.8, "298 K": 8.9, "600 K": 14.3, "1000 K": 18.5}, "isochoric_specific_heat_at_298_K_J_per_g_K": 1.21, "mean_on_site_force_constant_N_per_m": {"C": 826, "H": 232, "O": 501, "N": 965, "Cl": 43}, "rms_displacement_along_one_axis_at_298_K_Å": null, "rms_displacement_along_one_axis_at_0_K_Å": null, "rms_displacement_by_axis_at_298_K_Å": null}, "structure": {"cell": {"a": 5.396, "b": 7.031, "c": 9.708, "beta": 92.97}, "sites": [["C", "2a", 0.0794, 0, 0.3307], ["C", "2a", 0.0912, 0.7466, 0.083], ["C", "2a", 0.2912, 0.8636, 0.3109], ["C", "2a", 0.3291, 0.8158, 0.1586], ["C", "2a", 0.4425, 0.9828, 0.084], ["H", "2a", -0.0167, 0.1176, 0.8719], ["H", "2a", 0.0152, 0.7586, 0.6971], ["H", "2a", 0.0534, 0.3556, 0.9171], ["H", "2a", 0.0649, 0.6327, 0.3663], ["H", "2a", 0.1269, 0.7166, -0.0244], ["H", "2a", 0.2469, 0.7218, 0.4942], ["H", "2a", 0.3088, 0.0973, 0.0654], ["H", "2a", 0.3742, 0.5871, 0.3742], ["H", "2a", 0.4628, 0.9245, 0.356], ["H", "2a", 0.5033, 0.9346, -0.0158], ["H", "2a", 0.3991, 0.5415, 0.8558], ["H", "2a", 0.4657, 0.7004, 0.1626], ["O", "2a", 0.1318, 0.1739, 0.2908], ["O", "2a", 0.1169, 0.451, 0.624], ["N", "2a", 0.2394, 0.6885, 0.3905], ["Cl", "2a", 0.2803, 0.9441, 0.6648]], "relaxed_in": "r²SCAN+rVV10", "starting_structure": "a measured one from the Crystallography Open Database"}, "ground_state": {"method": "r²SCAN+rVV10", "program": "dft", "energy_above_hull_meV_per_atom": 97, "magnetic_order": "none"}, "notes_on_the_results": {"notes": ["No mode is imaginary at the wavevectors that were calculated. Between them the interpolation dips to 9i cm⁻¹ in a few modes, which is probably its own error. Calculated directly at q = (1/8, 0, 1/8), where it gave 5i, the lowest mode is 15 cm⁻¹.", "The mode of 26 cm⁻¹ at q = (0, 0, 1/2) is within the calculation's noise of zero, and so might be imaginary.", "The zone's boundary is listed only where a wave doubles the cell. The softest mode there has 38% of its kinetic energy on O, 33% on C and 15% on Cl. O moves furthest.", "The displacements are unsettled and may be far off, and the sums at 50 to 200 K are less sure than the rest, since they rest on the longest waves, which the interpolation makes too soft.", "The dispersion's lines are in the reciprocal axes of the conventional cell, and run from Γ up to the wave that doubles the primitive cell. A point with * is interpolated, which is least sure for the lowest branches, and can make a real mode imaginary. At ζ = 0 the longitudinal modes have their shift for that direction. Here the interpolation may well make the lowest modes too soft. Only the lowest and the highest modes are listed, and … stands for the rest.", "The remaining notes are on the crystal's structure and ground state.", "Its volume ends 8% smaller and its cell's c ends 7% shorter than in the measured structure from which it began. The calculation leaves out thermal and zero-point expansion."]}, "run_times": {"this_property": ["r²SCAN+rVV10 single point, 632 runs: from 4 s (42 atoms, 32 k-points) to 2.1 min (336 atoms, 6 k-points) on 16 vCPUs, summing to 4.4 h.", "r²SCAN DFPT permittivity and Born charges with their ground state (42 atoms, 30 k-points, further k-points of its own for the field's response): 16 s on 16 vCPUs (Intel Xeon).", "phonopy, phonon spectrum and thermal properties from given force constants (42 atoms): 14 s on 4 vCPUs (AMD EPYC).", "phonopy, phonon density of states from given force constants (42 atoms): 5 s on 4 vCPUs (AMD EPYC).", "phonopy, phonon dispersion from given force constants (42 atoms): 2 s on 4 vCPUs (AMD EPYC).", "Together these used 70 vCPU-hours."]}}